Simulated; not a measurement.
{"material": "IrO₂ on ZnO(000-1)", "family": "contacts to zinc oxide and gallium oxide", "design": {"semiconductor": "ZnO", "face": "(000-1)", "contact": "IrO2"}, "name": "IrO₂ on ZnO(000-1)", "semiconductor": "ZnO", "semiconductor_face": "(000-1)", "contact": "IrO2", "contact_structure": "rutile type", "contact_space_group": "P4_2/mnm", "spin": "none, so any magnetic order is left out", "terminating_element": null, "segregated_element": null, "method": "Periodic cells of alternating semiconductor and contact, each with two interfaces and its own orientation of the contact, which takes the strain. The learned potential PET-MAD chose each cell's endings and arrangement. Our DFT code then relaxed all but the semiconductor's middle in r²SCAN (PAW, 480 eV). A barrier joins r²SCAN's Fermi level to the bulk's HSE06 band edges through the electrostatic potential in that middle, with spin–orbit coupling in the valence edge. It is the named face's, and the interface energy is the mean of that face's and the opposite one's. The interface energy is against the bulk semiconductor and the strained contact, whose strain energy is the learned potential's, at the chemical potentials given, which are in the middle of any range that is left free, and against the pure element for any added atoms. That with no reservoir has each cell at the potentials that favour it least, of those that the two crystals allow. A relaxation has settled once its forces are under 0.12 eV/Å and the next step promises under 0.03 eV, or once they are under 0.35 eV/Å and two steps have gained under 0.03 eV.", "check_against_measurements": {"summary": "This method failed its comparison with measurements on such contacts. Against published electron barriers of 28 contacts on ZnO and β-Ga₂O₃, it was 0.57 eV off (root mean square), and 0.28 eV too low on average. The difference between two contacts was 0.75 eV off, which is worse than the 0.25 eV of predicting none, as it makes barriers vary with the metal far more than measured ones do. Compounds and interface energies are unchecked. That comparison came before the search was made to favour stoichiometric faces, and a rerun of most of its cases was still worse than predicting none. The calculated gaps of ZnO and β-Ga₂O₃ are only 2.50 and 4.19 eV, against a measured 3.35 (as quoted in Allen's thesis, University of Canterbury, 2008) and 4.88 (as quoted by Mock et al., Physical Review B 96, 245205, 2017), so hole barriers are probably too low. So these values are this method's, and aren't known to be a real contact's.", "properties": {}}, "notes": ["with one cell, the barrier is that of the arrangement found, and another search could give a different one", "on this polar face the barrier is rough, as the potential's slope in the semiconductor's middle is followed in a straight line to the face", "every interface is clean and at 0 K; the search lets the outer 3 to 4 Å of each crystal mix, which for a reactive metal can take up most or all of the contact, as that may be only 11 Å thick", "the search is short and can miss the lowest arrangement, and the barriers have no image lowering or band bending", "the k-mesh is shifted to leave out the zone's centre, so states at a band's very edge aren't sampled; a negative barrier means that the Fermi level lies in the band, and its size is rough", "VASP supplied the band edges' small steps from the k-mesh to the true extrema, and the spin–orbit shift", "the search could add or remove outer atoms, so the element that meets the contact needn't be the one that usually ends this face"], "electron_barrier_eV": 0.59, "hole_barrier_eV": 1.91, "hse06_band_gap_eV": 2.5, "interface_energy_J_per_m2": 1.37, "interface_energy_with_no_reservoir_J_per_m2": 1.84, "values_are": "means over the cells", "cells_without_a_result": 0, "barrier_standard_error_eV": 0.27, "barrier_standard_error_is": "from the 0.27 eV by which such a contact's cells usually scatter", "chemical_potentials_against_the_elements_eV": {"Zn": -2.56, "O": -0.71, "Ir": -1.42}, "cells": [{"contact_face": "(101)", "contact_strains_percent": [2.2, -3.8], "area_angstrom2": 72.7, "formula": "Ir24O132Zn78", "electron_barrier_eV": 0.59, "hole_barrier_eV": 1.91, "interface_energy_J_per_m2": 1.37, "rough_electron_barrier_at_the_opposite_face_eV": 1.62, "k_mesh": [6, 2, 1], "largest_force_eV_per_angstrom": 0.097, "relaxation_settled": true, "thickest_mixed_layer_angstrom": 0.0, "contact_atoms": 84, "contact_atoms_over_3.6_angstrom_from_the_semiconductors": 44, "structure_from_the_learned_potential": {"lattice_angstrom": [[4.858, 2.805, 0.0], [-6.478, 11.219, 0.0], [4.384, -3.152, 36.779]], "species": ["O", "O", "O", "O", "O", "O", "Ir", "Ir", "Ir", "Ir", "Ir", "Ir", "O", "O", "O", "O", "O", "O", "O", "O", "O", "O", "O", "O", "Zn", "Zn", "Zn", "Zn", "Zn", "Zn", "Zn", "Zn", "O", "O", "O", "O", "O", "O", "O", "O", "Zn", "Zn", "Zn", "Zn", "Zn", "Zn", "Zn", "Zn", "O", "O", "O", "O", "O", "O", "O", "O", "Zn", "Zn", "Zn", "Zn", "Zn", "Zn", "Zn", "Zn", "O", "O", "O", "O", "O", "O", "O", "O", "Zn", "Zn", "Zn", "Zn", "Zn", "Zn", "Zn", "Zn", "O", "O", "O", "O", "O", "O", "O", "O", "Zn", "Zn", "Zn", "Zn", "Zn", "Zn", "Zn", "Zn", "O", "O", "O", "O", "O", "O", "O", "O", "Zn", "Zn", "Zn", "Zn", "Zn", "Zn", "Zn", "Zn", "O", "O", "O", "O", "O", "O", "O", "O", "Zn", "Zn", "Zn", "Zn", "Zn", "Zn", "Zn", "Zn", "O", "O", "O", "O", "O", "O", "O", "O", "Zn", "Zn", "Zn", "Zn", "Zn", "Zn", "Zn", "Zn", "O", "O", "O", "O", "O", "O", "O", "O", "Zn", "Zn", "Zn", "Zn", "Zn", "Zn", "Zn", "Zn", "O", "O", "O", "O", "O", "O", "O", "O", "Zn", "Zn", "Zn", "Zn", "Zn", "Zn", "O", "O", "O", "O", "O", "O", "O", "O", "O", "O", "O", "O", "Ir", "Ir", "Ir", "Ir", "Ir", "Ir", "O", "O", "O", "O", "O", "O", "O", "O", "O", "O", "O", "O", "Ir", "Ir", "Ir", "Ir", "Ir", "Ir", "O", "O", "O", "O", "O", "O", "O", "O", "O", "O", "O", "O", "Ir", "Ir", "Ir", "Ir", "Ir", "Ir", "O", "O", "O", "O", "O", "O"], "cartesian_positions_angstrom": [[-1.414, 7.186, -14.741], [-0.985, 12.057, -14.741], [-3.581, 10.906, -14.726], [1.155, 8.322, -14.726], [0.702, 3.444, -14.673], [3.31, 4.541, -14.673], [-2.713, 12.469, -13.85], [-1.918, 5.485, -13.849], [-0.57, 8.765, -13.843], [-4.055, 9.192, -13.843], [1.576, 5.056, -13.822], [0.283, 1.685, -13.823], [2.083, 1.667, -13.081], [2.456, 6.627, -13.076], [-2.276, 9.096, -13.053], [0.23, 10.357, -13.046], [-0.138, 5.424, -13.0], [4.602, 2.822, -12.998], [-2.165, 11.486, -12.407], [-2.5, 6.448, -12.405], [-0.114, 7.913, -12.234], [-4.563, 10.008, -12.228], [-0.094, 2.468, -12.184], [2.061, 4.336, -12.182], [1.523, 2.852, -10.904], [3.217, 5.526, -10.9], [-1.637, 14.019, -10.875], [-0.02, 5.611, -10.871], [-4.882, 8.52, -10.824], [-3.275, 11.155, -10.808], [1.537, 8.438, -10.807], [-1.55, 8.359, -10.816], [1.608, 0.942, -10.204], [1.608, 6.554, -10.203], [-3.136, 9.294, -10.109], [-0.008, 9.487, -10.107], [3.238, 3.645, -10.09], [-0.095, 3.807, -10.082], [-1.639, 12.203, -10.063], [-1.595, 6.521, -10.063], [1.612, 0.952, -8.228], [1.625, 6.542, -8.226], [3.238, 3.728, -8.164], [-3.214, 9.348, -8.157], [-0.016, 3.755, -8.159], [0.006, 9.383, -8.155], [-1.62, 12.18, -8.131], [-1.603, 6.542, -8.13], [-3.251, 11.23, -7.525], [1.616, 8.411, -7.524], [1.605, 2.802, -7.514], [3.222, 5.608, -7.514], [-1.597, 8.423, -7.493], [-4.847, 8.442, -7.492], [0.017, 0.026, -7.494], [0.025, 5.624, -7.492], [0.002, 11.228, -5.534], [-3.246, 11.227, -5.56], [1.619, 8.41, -5.559], [-1.614, 8.418, -5.534], [3.232, 5.61, -5.556], [0.008, 5.611, -5.539], [0.002, 0.011, -5.54], [1.615, 2.804, -5.556], [-1.624, 12.159, -4.898], [1.622, 0.94, -4.892], [0.008, 9.355, -4.896], [-3.233, 9.36, -4.896], [1.622, 6.551, -4.891], [-1.621, 6.545, -4.898], [3.233, 3.742, -4.897], [-0.004, 3.739, -4.897], [-1.619, 12.154, -2.929], [1.619, 0.935, -2.929], [0.0, 9.35, -2.929], [-3.239, 9.35, -2.929], [1.619, 6.545, -2.929], [-1.619, 6.545, -2.929], [3.239, 3.74, -2.929], [0.0, 3.74, -2.929], [0.0, 11.219, -2.296], [-3.239, 11.219, -2.296], [1.619, 8.415, -2.296], [-1.619, 8.415, -2.296], [3.239, 5.61, -2.296], [0.0, 5.61, -2.296], [0.0, 0.0, -2.296], [1.619, 2.805, -2.296], [0.0, 11.219, -0.316], [-3.239, 11.219, -0.316], [1.619, 8.415, -0.316], [-1.619, 8.415, -0.316], [3.239, 5.61, -0.316], [0.0, 5.61, -0.316], [0.0, 0.0, -0.316], [1.619, 2.805, -0.316], [-1.619, 12.154, 0.316], [1.619, 0.935, 0.316], [0.0, 9.35, 0.316], [-3.239, 9.35, 0.316], [1.619, 6.545, 0.316], [-1.619, 6.545, 0.316], [3.239, 3.74, 0.316], [0.0, 3.74, 0.316], [-1.619, 12.154, 2.296], [1.619, 0.935, 2.296], [0.0, 9.35, 2.296], [-3.239, 9.35, 2.296], [1.619, 6.545, 2.296], [-1.619, 6.545, 2.296], [3.239, 3.74, 2.296], [0.0, 3.74, 2.296], [0.0, 11.219, 2.929], [-3.239, 11.219, 2.929], [1.619, 8.415, 2.929], [-1.619, 8.415, 2.929], [3.239, 5.61, 2.929], [0.0, 5.61, 2.929], [0.0, 0.0, 2.929], [1.619, 2.805, 2.929], [-0.01, 11.213, 4.918], [-3.247, 11.208, 4.918], [1.607, 8.428, 4.9], [-1.63, 8.428, 4.905], [3.249, 5.601, 4.898], [0.003, 5.616, 4.898], [0.009, -0.022, 4.905], [1.628, 2.78, 4.9], [-1.63, 12.142, 5.569], [1.613, 0.92, 5.564], [-0.012, 9.346, 5.562], [-3.251, 9.341, 5.568], [1.631, 6.552, 5.49], [-1.623, 6.554, 5.506], [3.247, 3.725, 5.51], [0.016, 3.739, 5.491], [-1.614, 6.554, 7.474], [3.254, 3.724, 7.479], [0.05, 3.757, 7.459], [1.671, 6.566, 7.458], [-0.02, 9.316, 7.551], [-3.269, 9.315, 7.557], [-1.658, 12.131, 7.558], [-4.892, 12.139, 7.554], [0.032, 5.641, 8.027], [-1.569, 2.802, 8.033], [-3.216, 5.618, 8.117], [1.642, 2.806, 8.123], [-0.04, 11.188, 8.181], [-3.28, 11.188, 8.182], [-1.646, 8.389, 8.2], [-1.65, 14.0, 8.202], [0.183, 5.688, 9.983], [-1.461, 2.907, 9.991], [-3.1, 5.539, 10.097], [1.624, 2.938, 10.103], [-0.08, 11.102, 10.154], [-3.369, 11.183, 10.156], [-1.63, 8.264, 10.184], [4.732, 2.842, 10.186], [1.764, 6.509, 10.689], [0.042, 3.876, 10.692], [1.518, 1.027, 10.682], [0.046, 9.197, 10.682], [-1.698, 12.111, 10.738], [-3.3, 9.278, 10.74], [3.186, 3.897, 10.852], [-1.49, 6.402, 10.854], [-0.935, 5.19, 12.385], [2.448, 4.935, 12.408], [0.276, 8.752, 12.556], [1.274, 1.416, 12.562], [-3.175, 9.063, 12.63], [-1.804, 12.297, 12.632], [0.812, 5.394, 13.271], [-1.366, 3.558, 13.274], [-5.585, 10.955, 13.31], [-1.37, 9.257, 13.311], [-3.449, 12.898, 13.32], [-3.481, 7.338, 13.32], [1.016, 7.881, 14.196], [0.891, 2.494, 14.202], [-1.272, 6.238, 14.214], [3.181, 4.135, 14.219], [-1.107, 11.605, 14.333], [-3.423, 10.01, 14.335], [0.522, 6.198, 14.994], [-0.814, 2.904, 14.998], [-2.948, 6.639, 15.031], [2.692, 2.481, 15.036], [-1.623, 9.942, 15.102], [-5.121, 10.39, 15.102], [2.338, 6.191, 15.842], [0.088, 4.479, 15.845], [-1.983, 13.682, 15.889], [-2.063, 8.208, 15.889], [0.204, 9.916, 15.904], [-4.23, 11.985, 15.909], [-1.886, 10.76, 16.897], [2.42, 3.31, 16.83], [0.264, 7.027, 16.808], [-4.545, 9.752, 16.897], [-0.226, 2.263, 16.811], [-2.366, 5.987, 16.826], [4.24, 3.356, 17.669], [2.083, 7.075, 17.647], [-0.06, 10.82, 17.699], [-3.579, 11.304, 17.701], [0.726, 3.815, 17.65], [-1.416, 7.54, 17.668], [-5.28, 11.821, 18.507], [-0.964, 4.313, 18.486], [-3.101, 8.065, 18.519], [-2.624, 12.853, 18.521], [1.672, 5.362, 18.489], [-0.462, 9.088, 18.507], [-5.174, 8.876, 19.478], [-0.863, 1.422, 19.439], [-3.016, 5.135, 19.433], [-2.961, 10.65, 19.48], [1.354, 3.171, 19.435], [-0.784, 6.891, 19.439], [0.946, 1.457, 20.284], [-1.203, 5.181, 20.274], [-3.362, 8.926, 20.308], [-2.01, 12.194, 20.309], [2.303, 4.718, 20.275], [0.152, 8.439, 20.284], [-3.707, 12.696, 21.134], [0.615, 5.21, 21.124], [-1.539, 8.941, 21.131], [-5.94, 10.959, 21.132], [-1.618, 3.472, 21.125], [-3.774, 7.204, 21.134]]}, "structure_relaxed_in_r2scan": {"lattice_angstrom": [[4.858, 2.805, 0.0], [-6.478, 11.219, 0.0], [4.352, -3.166, 36.757]], "species": ["O", "O", "O", "O", "O", "O", "Ir", "Ir", "Ir", "Ir", "Ir", "Ir", "O", "O", "O", "O", "O", "O", "O", "O", "O", "O", "O", "O", "Zn", "Zn", "Zn", "Zn", "Zn", "Zn", "Zn", "Zn", "O", "O", "O", "O", "O", "O", "O", "O", "Zn", "Zn", "Zn", "Zn", "Zn", "Zn", "Zn", "Zn", "O", "O", "O", "O", "O", "O", "O", "O", "Zn", "Zn", "Zn", "Zn", "Zn", "Zn", "Zn", "Zn", "O", "O", "O", "O", "O", "O", "O", "O", "Zn", "Zn", "Zn", "Zn", "Zn", "Zn", "Zn", "Zn", "O", "O", "O", "O", "O", "O", "O", "O", "Zn", "Zn", "Zn", "Zn", "Zn", "Zn", "Zn", "Zn", "O", "O", "O", "O", "O", "O", "O", "O", "Zn", "Zn", "Zn", "Zn", "Zn", "Zn", "Zn", "Zn", "O", "O", "O", "O", "O", "O", "O", "O", "Zn", "Zn", "Zn", "Zn", "Zn", "Zn", "Zn", "Zn", "O", "O", "O", "O", "O", "O", "O", "O", "Zn", "Zn", "Zn", "Zn", "Zn", "Zn", "Zn", "Zn", "O", "O", "O", "O", "O", "O", "O", "O", "Zn", "Zn", "Zn", "Zn", "Zn", "Zn", "Zn", "Zn", "O", "O", "O", "O", "O", "O", "O", "O", "Zn", "Zn", "Zn", "Zn", "Zn", "Zn", "O", "O", "O", "O", "O", "O", "O", "O", "O", "O", "O", "O", "Ir", "Ir", "Ir", "Ir", "Ir", "Ir", "O", "O", "O", "O", "O", "O", "O", "O", "O", "O", "O", "O", "Ir", "Ir", "Ir", "Ir", "Ir", "Ir", "O", "O", "O", "O", "O", "O", "O", "O", "O", "O", "O", "O", "Ir", "Ir", "Ir", "Ir", "Ir", "Ir", "O", "O", "O", "O", "O", "O"], "cartesian_positions_angstrom": [[-1.407, 7.186, -14.732], [-0.982, 12.06, -14.733], [-3.591, 10.919, -14.702], [1.159, 8.304, -14.702], [0.711, 3.453, -14.668], [3.322, 4.54, -14.668], [-2.712, 12.472, -13.826], [-1.915, 5.482, -13.825], [-0.565, 8.765, -13.826], [-4.051, 9.194, -13.826], [1.587, 5.055, -13.816], [0.289, 1.692, -13.818], [2.093, 1.704, -13.089], [2.498, 6.612, -13.089], [-2.284, 9.096, -13.066], [0.232, 10.346, -13.06], [-0.134, 5.43, -12.999], [4.613, 2.818, -13.0], [-2.143, 11.481, -12.409], [-2.49, 6.469, -12.406], [-0.121, 7.893, -12.22], [-4.583, 10.009, -12.215], [-0.092, 2.487, -12.187], [2.081, 4.328, -12.182], [1.532, 2.85, -10.899], [3.222, 5.531, -10.895], [-1.636, 14.008, -10.846], [-0.029, 5.615, -10.842], [-4.891, 8.521, -10.768], [-3.271, 11.14, -10.807], [1.526, 8.446, -10.804], [-1.551, 8.348, -10.761], [1.614, 0.946, -10.22], [1.615, 6.555, -10.218], [-3.148, 9.285, -10.099], [-0.019, 9.477, -10.096], [3.235, 3.638, -10.086], [-0.1, 3.802, -10.079], [-1.666, 12.188, -10.053], [-1.62, 6.502, -10.052], [1.61, 0.955, -8.224], [1.626, 6.539, -8.222], [3.235, 3.729, -8.151], [-3.221, 9.346, -8.134], [-0.017, 3.752, -8.146], [-0.0, 9.379, -8.131], [-1.632, 12.179, -8.108], [-1.61, 6.532, -8.107], [-3.261, 11.227, -7.529], [1.609, 8.403, -7.528], [1.605, 2.799, -7.521], [3.22, 5.609, -7.521], [-1.604, 8.416, -7.497], [-4.856, 8.439, -7.496], [0.018, 0.026, -7.503], [0.026, 5.624, -7.501], [0.002, 11.23, -5.522], [-3.248, 11.229, -5.55], [1.62, 8.408, -5.549], [-1.614, 8.417, -5.523], [3.234, 5.611, -5.549], [0.011, 5.611, -5.532], [0.004, 0.014, -5.534], [1.616, 2.805, -5.549], [-1.625, 12.16, -4.908], [1.622, 0.941, -4.899], [0.008, 9.355, -4.905], [-3.233, 9.36, -4.905], [1.624, 6.55, -4.899], [-1.62, 6.543, -4.908], [3.234, 3.742, -4.907], [-0.003, 3.739, -4.907], [-1.619, 12.154, -2.929], [1.619, 0.935, -2.929], [0.0, 9.35, -2.929], [-3.239, 9.35, -2.929], [1.619, 6.545, -2.929], [-1.619, 6.545, -2.929], [3.239, 3.74, -2.929], [0.0, 3.74, -2.929], [0.0, 11.219, -2.296], [-3.239, 11.219, -2.296], [1.619, 8.415, -2.296], [-1.619, 8.415, -2.296], [3.239, 5.61, -2.296], [0.0, 5.61, -2.296], [0.0, 0.0, -2.296], [1.619, 2.805, -2.296], [0.0, 11.219, -0.316], [-3.239, 11.219, -0.316], [1.619, 8.415, -0.316], [-1.619, 8.415, -0.316], [3.239, 5.61, -0.316], [0.0, 5.61, -0.316], [0.0, 0.0, -0.316], [1.619, 2.805, -0.316], [-1.619, 12.154, 0.316], [1.619, 0.935, 0.316], [0.0, 9.35, 0.316], [-3.239, 9.35, 0.316], [1.619, 6.545, 0.316], [-1.619, 6.545, 0.316], [3.239, 3.74, 0.316], [0.0, 3.74, 0.316], [-1.619, 12.154, 2.296], [1.619, 0.935, 2.296], [0.0, 9.35, 2.296], [-3.239, 9.35, 2.296], [1.619, 6.545, 2.296], [-1.619, 6.545, 2.296], [3.239, 3.74, 2.296], [0.0, 3.74, 2.296], [0.0, 11.219, 2.929], [-3.239, 11.219, 2.929], [1.619, 8.415, 2.929], [-1.619, 8.415, 2.929], [3.239, 5.61, 2.929], [0.0, 5.61, 2.929], [0.0, 0.0, 2.929], [1.619, 2.805, 2.929], [-0.009, 11.213, 4.912], [-3.245, 11.209, 4.912], [1.608, 8.43, 4.892], [-1.629, 8.429, 4.898], [3.251, 5.6, 4.89], [0.003, 5.617, 4.89], [0.011, -0.022, 4.899], [1.63, 2.78, 4.893], [-1.629, 12.142, 5.57], [1.614, 0.921, 5.567], [-0.01, 9.346, 5.566], [-3.25, 9.341, 5.569], [1.632, 6.553, 5.49], [-1.622, 6.554, 5.509], [3.248, 3.726, 5.511], [0.017, 3.74, 5.491], [-1.618, 6.554, 7.466], [3.252, 3.722, 7.47], [0.048, 3.757, 7.446], [1.668, 6.566, 7.444], [-0.019, 9.314, 7.544], [-3.27, 9.316, 7.548], [-1.657, 12.13, 7.549], [-4.893, 12.141, 7.546], [0.031, 5.638, 8.036], [-1.573, 2.803, 8.039], [-3.214, 5.609, 8.126], [1.636, 2.811, 8.131], [-0.039, 11.185, 8.184], [-3.281, 11.188, 8.185], [-1.646, 8.384, 8.202], [-1.654, 14.002, 8.203], [0.191, 5.695, 9.976], [-1.451, 2.909, 9.98], [-3.095, 5.531, 10.095], [1.623, 2.945, 10.1], [-0.078, 11.099, 10.148], [-3.37, 11.186, 10.15], [-1.63, 8.263, 10.175], [4.731, 2.844, 10.176], [1.772, 6.498, 10.725], [0.039, 3.884, 10.723], [1.514, 1.03, 10.684], [0.047, 9.191, 10.684], [-1.698, 12.11, 10.74], [-3.3, 9.279, 10.743], [3.185, 3.898, 10.854], [-1.49, 6.399, 10.858], [-0.909, 5.176, 12.368], [2.445, 4.976, 12.384], [0.285, 8.753, 12.554], [1.277, 1.425, 12.56], [-3.155, 9.053, 12.627], [-1.8, 12.321, 12.628], [0.81, 5.384, 13.295], [-1.376, 3.563, 13.299], [-5.603, 10.976, 13.338], [-1.361, 9.232, 13.337], [-3.456, 12.892, 13.339], [-3.489, 7.334, 13.339], [1.02, 7.889, 14.233], [0.898, 2.491, 14.237], [-1.267, 6.227, 14.247], [3.176, 4.145, 14.251], [-1.104, 11.614, 14.351], [-3.415, 10.007, 14.352], [0.526, 6.205, 15.016], [-0.807, 2.906, 15.019], [-2.937, 6.642, 15.052], [2.698, 2.49, 15.055], [-1.621, 9.949, 15.117], [-5.115, 10.392, 15.118], [2.344, 6.202, 15.86], [0.1, 4.481, 15.861], [-1.979, 13.69, 15.906], [-2.055, 8.21, 15.904], [0.209, 9.93, 15.923], [-4.217, 11.985, 15.924], [-1.866, 10.78, 16.914], [2.436, 3.324, 16.851], [0.282, 7.041, 16.827], [-4.518, 9.762, 16.915], [-0.204, 2.274, 16.829], [-2.346, 5.997, 16.849], [4.246, 3.365, 17.675], [2.09, 7.082, 17.654], [-0.051, 10.826, 17.705], [-3.569, 11.311, 17.705], [0.736, 3.82, 17.655], [-1.406, 7.543, 17.674], [-5.276, 11.821, 18.507], [-0.961, 4.309, 18.488], [-3.096, 8.061, 18.52], [-2.628, 12.861, 18.521], [1.667, 5.368, 18.488], [-0.463, 9.093, 18.506], [-5.18, 8.881, 19.487], [-0.874, 1.422, 19.455], [-3.024, 5.139, 19.451], [-2.96, 10.646, 19.486], [1.355, 3.165, 19.451], [-0.789, 6.886, 19.453], [0.933, 1.443, 20.288], [-1.216, 5.168, 20.275], [-3.372, 8.913, 20.306], [-2.028, 12.196, 20.308], [2.284, 4.717, 20.276], [0.132, 8.439, 20.287], [-3.727, 12.683, 21.125], [0.595, 5.197, 21.107], [-1.559, 8.933, 21.12], [-5.962, 10.95, 21.122], [-1.644, 3.466, 21.108], [-3.8, 7.198, 21.124]]}}], "notes_on_the_results": {"notes": ["the search could add or remove atoms at the chemical potentials given, as if from a reservoir, and the interface energy includes what that gained; had the two crystals been their only source, with pure elements left over, the same cells would give 1.84 J/m², or less if those elements reacted in turn"]}, "run_times": ["structure search with the learned potential PET-MAD (234 atoms): 1,095 s on 16 vCPUs (AMD EPYC).", "r²SCAN relaxation in our DFT code (234 atoms): 283 s on 16 vCPUs (AMD EPYC).", "r²SCAN single point in our DFT code (234 atoms): 2,221 s on 16 vCPUs (Intel Xeon)."]}